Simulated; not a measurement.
{"formula": "KCaLaCl6", "space_group": "P-31c", "property": "effective masses", "method": {"name": "r²SCAN+rVV10 without spin–orbit coupling or phonons, as the bare bands' conductivity masses, averaged over each edge's carriers at 300 K", "program": "The DFT code and BoltzTraP2 26.3.1"}, "notes": ["A carrier's mass is the harmonic mean over directions.", "The distance to the next band is the least at one k-point, among the states within 0.1 eV of the edge.", "A density-of-states mass gives the effective density of states at 300 K, and can lie under the conductivity mass where a band isn't parabolic.", "Values are capped at 50 mₑ. A heavier mass is only rough, and the interpolation's noise can make it far too light.", "The remaining notes are on the crystal's structure and ground state.", "The gap of a halide in r²SCAN+rVV10 is typically 25 to 35% too narrow, by our tests."], "caution": "Some of these results are doubtful; see the notes after them.", "structure": {"cell": {"a": 7.241, "c": 12.659}, "sites": [["K", "2b", 0, 0, 0], ["Ca", "2c", "1/3", "2/3", 0.25], ["La", "2d", "2/3", "1/3", 0.25], ["Cl", "12i", 0.0069, 0.3673, 0.1305]], "relaxed_in": "r²SCAN+rVV10", "starting_structure": "a calculated one from the Alexandria database"}, "values": {"electron_mass_mₑ": "over 50", "electron_masses_by_direction_mₑ": {"in the ab plane": "over 50", "along c": "over 50"}, "electron_density_of_states_mass_mₑ": 44, "effective_density_of_conduction_states_at_300_K_per_cm3": 7.4e+21, "conduction_bottom_at": "L", "distance_to_the_next_conduction_band_eV": 0.0, "hole_mass_mₑ": 5.6, "hole_masses_by_direction_mₑ": {"in the ab plane": 15, "along c": 2.5}, "hole_density_of_states_mass_mₑ": 10, "effective_density_of_valence_states_at_300_K_per_cm3": 8.5e+20, "valence_top_at": "Γ", "distance_to_the_next_valence_band_eV": 0.0}, "ground_state": {"method": "r²SCAN+rVV10", "program": "dft", "energy_above_hull_meV_per_atom": 73, "magnetic_order": "none"}, "notes_on_the_results": {"notes": ["The conduction band comes within 0.02 eV of its bottom at Γ too.", "Electrons, whose edge lies at L: 770 mₑ in the ab plane and 7200 along c, with a harmonic mean of 1100. Their band comes within 0.02 eV of that edge at Γ, where the gap counts as direct. Their density-of-states mass, with all bands and valleys, is 44.3 mₑ. Two bands meet at the edge, to within 5 meV.", "HSE06 puts the conduction bottom at M, so the electrons' masses may differ from these."], "on_the_method": {"known_error": "We have no test on bands as narrow as its electrons' and holes', whose masses depend strongly on the functional, and whose real carriers often hop as small polarons."}}, "run_times": {"this_property": ["r²SCAN+rVV10 single point with band energies, 5 runs (18 atoms, 32 k-points): from 8 s (bands at 24 k-points) to 26 s (bands at 320 k-points) on 16 vCPUs (AMD EPYC), summing to 87 s.", "r²SCAN+rVV10 single point with band energies (18 atoms, 32 k-points, bands at 1 k-point): 10 s on 4 vCPUs (AMD EPYC).", "BoltzTraP2, band interpolation and Boltzmann transport (18 atoms, 26 bands, 258 irreducible k-points): 7 s on 4 vCPUs (Intel Xeon).", "Together these used 24 vCPU-minutes."]}}